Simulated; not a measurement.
{"formula": "Zr2Pt9Ge", "space_group": "P4/mmm", "property": "plasma frequency and Fermi velocity", "method": {"name": "r²SCAN", "program": "The DFT code and BoltzTraP2 26.3.1", "known_error": "In our tests on 28 metals, its plasma frequencies missed the measured ones by 13% in the median and were mostly too high, most of all in the magnets Fe and FeSn, at 1.7 and 2.6 times the measured."}, "notes": ["BoltzTraP2 interpolated the bands from 126 irreducible k-points. The sums over the Fermi surface are at 300 K, without spin–orbit coupling. The plasma frequency is Drude's, unscreened. All electrons are taken to have one mean free path λ, which isn't calculated. Correlations that make electrons heavier are left out."], "structure": {"cell": {"a": 3.997, "c": 11.972}, "sites": [["Zr", "2g", 0, 0, 0.3311], ["Pt", "1c", 0.5, 0.5, 0], ["Pt", "2e", 0, 0.5, 0.5], ["Pt", "2h", 0.5, 0.5, 0.3315], ["Pt", "4i", 0, 0.5, 0.1646], ["Ge", "1a", 0, 0, 0]], "relaxed_in": "r²SCAN", "starting_structure": "a calculated one from the Alexandria database"}, "values": {"plasma_frequency_eV": 1.72, "rms_fermi_velocity_1e5_m_per_s": 2.75, "resistivity_times_mean_free_path_1e-16_ohm_m2": 48.7, "lowest_plasma_frequency_eV": 1.43, "highest_plasma_frequency_eV": 1.85, "resistivity_times_mean_free_path_along_best_axis_1e-16_ohm_m2": 43.5, "resistivity_times_mean_free_path_along_worst_axis_1e-16_ohm_m2": 64.0}, "ground_state": {"method": "r²SCAN", "program": "dft", "energy_above_hull_meV_per_atom": 56, "magnetic_order": "none"}, "notes_on_the_results": {"notes": ["The plasma frequency is 1.85 eV in the ab plane and 1.43 along c, with a root mean square of 1.72. On their own k-mesh, these sums have 0.24 states per eV and atom at the Fermi level.", "The resistivity times λ is 43.5 × 10⁻¹⁶ Ω m² in the ab plane and 64.0 along c, with a harmonic mean of 48.7."]}, "run_times": {"this_property": ["r²SCAN single point with band energies (12 atoms, 256 k-points, bands at 50 k-points): 16 s on 4 vCPUs (Intel Xeon).", "r²SCAN single point with band energies, 2 runs (12 atoms, 256 k-points): 7 s (bands at 126 k-points) and 26 s (bands at 320 k-points) on 16 vCPUs.", "BoltzTraP2, band interpolation and Boltzmann transport, 2 runs (12 atoms, 8 bands): 3 s (126 irreducible k-points) and 4 s (50 irreducible k-points) on 4 vCPUs (Intel Xeon).", "Together these used 10 vCPU-minutes."]}}